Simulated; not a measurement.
{"series": "Ions by the loss of F from SiF₄₋ₙ(NMe2)ₙ, in the gas", "what_changes": "the number of F ligands that NMe2 replaces, n", "about": "These values are gathered from the members' own records, and the series may have further members that aren't given here. A pair of members is compared in the methods that have both. The methods disagree on it if two put it in opposite orders, each by more than any stated margin, and it's otherwise too close to tell if one is within that margin. Signs are counted likewise. A percentage is null where the mean size is within the margin. Agreement between methods doesn't show that they're right.", "quantities": [{"quantity": "the threshold at 0 K of dissociative attachment, with the electron on what is lost, in eV", "methods_and_checks": ["A threshold is the least energy that an electron has to bring for the parts at rest, with no barrier or resonance calculated, and a negative one means that the step gives out energy. Single points in PySCF, in a triple-zeta basis with diffuse functions (quadruple zeta for CCSD(T)), on ωB97X-D3(BJ) structures, with a shared spin–orbit shift and, unless the value is vertical, zero-point energy. A member may never have been made. Each ion has the lowest form that any start reached. Other isomers weren't searched for, and may lie lower. Thresholds of attachment aren't checked against measurements."], "members": [{"member": "e⁻ + SiF4 → SiF3 + F⁻", "ωB97M-V": 3.68, "PBE0-D3(BJ)": 3.52, "r²SCAN-D4": 3.56, "B2GP-PLYP-D3(BJ)": 3.59, "CCSD(T)": 3.75}, {"member": "e⁻ + SiF3(NMe2) → SiF2(NMe2) + F⁻", "ωB97M-V": 3.66, "PBE0-D3(BJ)": 3.48, "r²SCAN-D4": 3.5, "B2GP-PLYP-D3(BJ)": 3.55, "CCSD(T)": 3.7}, {"member": "e⁻ + SiF(NMe2)3 → Si(NMe2)3 + F⁻", "ωB97M-V": 3.74, "PBE0-D3(BJ)": 3.52, "r²SCAN-D4": 3.53, "B2GP-PLYP-D3(BJ)": 3.61}], "agreement": {"margin": 0.05, "all methods": {"on_each_member's_sign": {"agree": 3, "disagree": 0}, "on_each_pair's_order": {"agree": 0, "disagree": 0, "too_close_to_tell": 3}}, "PBE0-D3(BJ) against ωB97M-V": {"on_each_member's_sign": {"agree": 3, "disagree": 0}, "on_each_pair's_order": {"agree": 0, "disagree": 0, "too_close_to_tell": 3}, "mean_difference": -0.187, "mean_absolute_difference_as_percent_of_the_mean_size": 5.1, "mean_absolute_difference_in_changes_between_members_as_percent_of_their_mean_size": 75.0}, "r²SCAN-D4 against ωB97M-V": {"on_each_member's_sign": {"agree": 3, "disagree": 0}, "on_each_pair's_order": {"agree": 0, "disagree": 0, "too_close_to_tell": 3}, "mean_difference": -0.163, "mean_absolute_difference_as_percent_of_the_mean_size": 4.4, "mean_absolute_difference_in_changes_between_members_as_percent_of_their_mean_size": 112.5}, "B2GP-PLYP-D3(BJ) against ωB97M-V": {"on_each_member's_sign": {"agree": 3, "disagree": 0}, "on_each_pair's_order": {"agree": 1, "disagree": 0, "too_close_to_tell": 2}, "mean_difference": -0.11, "mean_absolute_difference_as_percent_of_the_mean_size": 3.0, "mean_absolute_difference_in_changes_between_members_as_percent_of_their_mean_size": 50.0}, "CCSD(T) against ωB97M-V": {"on_each_member's_sign": {"agree": 2, "disagree": 0}, "on_each_pair's_order": {"agree": 0, "disagree": 0, "too_close_to_tell": 1}, "mean_difference": 0.055, "mean_absolute_difference_as_percent_of_the_mean_size": 1.5, "mean_absolute_difference_in_changes_between_members_as_percent_of_their_mean_size": null}}}, {"quantity": "the threshold at 0 K of dissociative ionisation, in eV", "methods_and_checks": ["A threshold is the least energy that an electron has to bring for the parts at rest, with no barrier or resonance calculated, and a negative one means that the step gives out energy. Single points in PySCF, in a triple-zeta basis with diffuse functions (quadruple zeta for CCSD(T)), on ωB97X-D3(BJ) structures, with a shared spin–orbit shift and, unless the value is vertical, zero-point energy. A member may never have been made. Each ion has the lowest form that any start reached. Other isomers weren't searched for, and may lie lower. The check that follows covers only the members that are marked as within it. On 16 measured thresholds of dissociative ionisation (of halomethanes, three hydrides and three carbonyls), ωB97M-V is off by a mean of 0.25 eV (2.1%), which passes the limit of 3% that was set beforehand, as do its trends."], "members": [{"member": "e⁻ + SiF4 → SiF3⁺ + F + 2 e⁻", "ωB97M-V": 16.02, "PBE0-D3(BJ)": 15.98, "r²SCAN-D4": 16.09, "B2GP-PLYP-D3(BJ)": 16.06, "CCSD(T)": 16.17}, {"member": "e⁻ + SiF3(NMe2) → SiF2(NMe2)⁺ + F + 2 e⁻", "ωB97M-V": 14.0, "PBE0-D3(BJ)": 13.9, "r²SCAN-D4": 14.01, "B2GP-PLYP-D3(BJ)": 13.96, "CCSD(T)": 14.09}, {"member": "e⁻ + SiF(NMe2)3 → Si(NMe2)3⁺ + F + 2 e⁻", "ωB97M-V": 11.86, "PBE0-D3(BJ)": 11.73, "r²SCAN-D4": 11.83, "B2GP-PLYP-D3(BJ)": 11.77}], "agreement": {"margin": 0.05, "all methods": {"on_each_member's_sign": {"agree": 3, "disagree": 0}, "on_each_pair's_order": {"agree": 3, "disagree": 0}}, "PBE0-D3(BJ) against ωB97M-V": {"on_each_member's_sign": {"agree": 3, "disagree": 0}, "on_each_pair's_order": {"agree": 3, "disagree": 0}, "mean_difference": -0.09, "mean_absolute_difference_as_percent_of_the_mean_size": 0.6, "mean_absolute_difference_in_changes_between_members_as_percent_of_their_mean_size": 2.2}, "r²SCAN-D4 against ωB97M-V": {"on_each_member's_sign": {"agree": 3, "disagree": 0}, "on_each_pair's_order": {"agree": 3, "disagree": 0}, "mean_difference": 0.0167, "mean_absolute_difference_as_percent_of_the_mean_size": 0.3, "mean_absolute_difference_in_changes_between_members_as_percent_of_their_mean_size": 2.4}, "B2GP-PLYP-D3(BJ) against ωB97M-V": {"on_each_member's_sign": {"agree": 3, "disagree": 0}, "on_each_pair's_order": {"agree": 3, "disagree": 0}, "mean_difference": -0.03, "mean_absolute_difference_as_percent_of_the_mean_size": 0.4, "mean_absolute_difference_in_changes_between_members_as_percent_of_their_mean_size": 3.1}, "CCSD(T) against ωB97M-V": {"on_each_member's_sign": {"agree": 2, "disagree": 0}, "on_each_pair's_order": {"agree": 1, "disagree": 0}, "mean_difference": 0.12, "mean_absolute_difference_as_percent_of_the_mean_size": 0.8, "mean_absolute_difference_in_changes_between_members_as_percent_of_their_mean_size": 3.0}}}, {"quantity": "the threshold at 0 K of dissociative attachment, with the electron on what remains, in eV", "methods_and_checks": ["A threshold is the least energy that an electron has to bring for the parts at rest, with no barrier or resonance calculated, and a negative one means that the step gives out energy. Single points in PySCF, in a triple-zeta basis with diffuse functions (quadruple zeta for CCSD(T)), on ωB97X-D3(BJ) structures, with a shared spin–orbit shift and, unless the value is vertical, zero-point energy. A member may never have been made. Each ion has the lowest form that any start reached. Other isomers weren't searched for, and may lie lower. Thresholds of attachment aren't checked against measurements."], "members": [{"member": "e⁻ + SiF4 → SiF3⁻ + F", "ωB97M-V": 4.47, "PBE0-D3(BJ)": 4.45, "r²SCAN-D4": 4.68, "B2GP-PLYP-D3(BJ)": 4.64, "CCSD(T)": 4.71}, {"member": "e⁻ + SiF3(NMe2) → SiF2(NMe2)⁻ + F", "ωB97M-V": 5.11, "PBE0-D3(BJ)": 5.06, "r²SCAN-D4": 5.24, "B2GP-PLYP-D3(BJ)": 5.25, "CCSD(T)": 5.27}, {"member": "e⁻ + SiF(NMe2)3 → Si(NMe2)3⁻ + F", "ωB97M-V": 5.95, "PBE0-D3(BJ)": 5.85, "r²SCAN-D4": 5.95, "B2GP-PLYP-D3(BJ)": 6.04}], "agreement": {"margin": 0.05, "all methods": {"on_each_member's_sign": {"agree": 3, "disagree": 0}, "on_each_pair's_order": {"agree": 3, "disagree": 0}}, "PBE0-D3(BJ) against ωB97M-V": {"on_each_member's_sign": {"agree": 3, "disagree": 0}, "on_each_pair's_order": {"agree": 3, "disagree": 0}, "mean_difference": -0.0567, "mean_absolute_difference_as_percent_of_the_mean_size": 1.1, "mean_absolute_difference_in_changes_between_members_as_percent_of_their_mean_size": 5.4}, "r²SCAN-D4 against ωB97M-V": {"on_each_member's_sign": {"agree": 3, "disagree": 0}, "on_each_pair's_order": {"agree": 3, "disagree": 0}, "mean_difference": 0.113, "mean_absolute_difference_as_percent_of_the_mean_size": 2.2, "mean_absolute_difference_in_changes_between_members_as_percent_of_their_mean_size": 14.2}, "B2GP-PLYP-D3(BJ) against ωB97M-V": {"on_each_member's_sign": {"agree": 3, "disagree": 0}, "on_each_pair's_order": {"agree": 3, "disagree": 0}, "mean_difference": 0.133, "mean_absolute_difference_as_percent_of_the_mean_size": 2.6, "mean_absolute_difference_in_changes_between_members_as_percent_of_their_mean_size": 5.4}, "CCSD(T) against ωB97M-V": {"on_each_member's_sign": {"agree": 2, "disagree": 0}, "on_each_pair's_order": {"agree": 1, "disagree": 0}, "mean_difference": 0.2, "mean_absolute_difference_as_percent_of_the_mean_size": 4.2, "mean_absolute_difference_in_changes_between_members_as_percent_of_their_mean_size": 12.5}}}]}